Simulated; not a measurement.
{"formula": "NiIr3", "space_group": "Pmmm", "property": "Mössbauer parameters", "of": {"nucleus": "193Ir"}, "method": {"name": "r²SCAN", "program": "dft", "known_error": "These runs use the DFT code's usual PAW data, as the ground state did."}, "notes": ["The hyperfine field rests on the calculated magnetic order, leaves out its orbital and dipolar parts, which can be as large, and isn't given as a value. It has hardly been tested at this nucleus, and may be several times off.", "Spin–orbit coupling is left out, which can move the gradients at and beside Ir. In our tests it moved some heavy elements' by next to nothing, and Bi's in Bi₂Se₃ by over half.", "The gradients are those of the magnetic state, whose order, uneven filling of the orbitals or slight distortion can give a site a gradient or an asymmetry that the structure's symmetry forbids.", "The line was fitted to shifts from −2.26 to +0.26 mm/s, so one outside that range may be further off."], "caution": "The crystal's structure or ground state is in some doubt; see the notes after the results.", "structure": {"cell": {"a": 2.698, "b": 3.738, "c": 5.311}, "sites": [["Ni", "1a", 0, 0, 0], ["Ir", "1c", 0, 0, 0.5], ["Ir", "2t", 0.5, 0.5, 0.2435]], "relaxed_in": "r²SCAN", "starting_structure": "a calculated one from the Alexandria database"}, "values": {"sites": {"Ir1": {"isomer_shift_mm_per_s": 0.33, "quadrupole_splitting_mm_per_s": 0.51, "Vzz_1e21_V_per_m2": 3.27, "asymmetry": 0.15, "Vzz_axis": "along a (towards a neighbouring Ir)", "contact_hyperfine_field_T": null}, "Ir2": {"isomer_shift_mm_per_s": 0.37, "quadrupole_splitting_mm_per_s": 0.76, "Vzz_1e21_V_per_m2": 4.73, "asymmetry": 0.5, "Vzz_axis": "along b", "contact_hyperfine_field_T": null}}, "mean_isomer_shift_mm_per_s": 0.36}, "ground_state": {"method": "r²SCAN", "program": "dft", "energy_above_hull_meV_per_atom": 25, "magnetic_order": "antiferromagnetic"}, "notes_on_the_results": {"notes": ["The parameters are for atoms at rest. Velocities are for the γ ray of 73 keV. The splitting has the sign of eQVzz, for the ground level's tabulated quadrupole moment Q of +751 mb (Stone, IAEA, INDC(NDS)-0833, 2021). A site's number counts its element's sites in the structure's order.", "At Ir1 the calculation gives a contact hyperfine field of size 2.6 T.", "At Ir2 the calculation gives a contact hyperfine field of zero.", "By Löwdin's projections in the DFT code, Ir1's d orbitals hold 7.83 electrons, and dxy + dx²−y² − (dxz + dyz)/2 − dz² is +0.07, with z along the axis of Vzz; Ir2's d orbitals hold 7.91 electrons, and dxy + dx²−y² − (dxz + dyz)/2 − dz² is −0.03, with z along the axis of Vzz. These counts move charge from anions to cations, so they compare only between sites with like neighbours, and to about 0.03 electron. A positive imbalance makes Vzz more positive, but uneven p orbitals, which aren't counted, often outweigh it.", "The isomer shift is against Ir metal, from the density at the nucleus by a straight line that is fitted to the measured shifts of 7 sites. So few sites make the known error itself unsure, and five of them are complex ions, which we calculated in salts of our own choice.", "The remaining notes are on the crystal's structure and ground state.", "Another structure of this formula, one from the Materials Project in space group I4/mmm, lies 6 meV per atom below the crystal.", "DFT often gives a metal weak moments that the real one lacks, so this one's may not be real."]}, "run_times": {"this_property": ["r²SCAN single point with electric field gradients (8 atoms, 3,630 k-points, spin-polarised): 92 s on 16 vCPUs (Intel Xeon).", "r²SCAN single point with electric field gradients on a coarser k-mesh as a check (8 atoms, 1,728 k-points, spin-polarised): 3.4 min on 16 vCPUs (Intel Xeon).", "r²SCAN single point (8 atoms, 1,944 k-points, spin-polarised): 77 s on 16 vCPUs (AMD EPYC).", "Together these used 99 vCPU-minutes."]}}